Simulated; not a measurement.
{"fragment": "C2H2", "formula": "C2H2", "face": "Mo(110)", "about": "Part of a network of reactions for the thermal atomic layer deposition of Mo on itself. The slab was cut from the crystal at rev-vdW-DF2's lattice (a = 3.149 Å), and is 6.7 Å thick, with its lowest 50% of atoms held. In rev-vdW-DF2's tests of this slab with Cl, CO and an adatom, a finer k-mesh than the energies' moved an energy of adsorption by up to 0.03 eV (1.5%), a wider cell (where the site was the same) by 0.02 eV (0.8%), and more held layers by 0.02 eV (0.9%), where the percentages are of those energies' mean size. ", "method": "Plane-wave PAW DFT. rev-vdW-DF2 made the structures and vibrations, from starts that learned potentials proposed, and r²SCAN+rVV10, optB88-vdW and RPBE are single points on those structures. optB88-vdW is close kin to rev-vdW-DF2, so their agreement shows little, and RPBE has no dispersion, so it binds large fragments too weakly. A star marks what is adsorbed. Each fragment is alone in its cell on a clean face, where a film that grows is crowded and rough. Energies are electronic, with no zero-point energy unless they say so. The slab is Mo64, with its lowest 32 atoms held, in a cell of 1.12 nm² by 22.5 Å, with a dipole correction. Its k-mesh is 2×2 shifted for structures and 3×3 for energies, which are extrapolated from a Gaussian smearing of 0.2 eV. Each energy had a search for lower electronic states. rev-vdW-DF2's also tested for a magnet, and the other methods have spin only where it found one. Free molecules and solids were relaxed in rev-vdW-DF2 too, in cells and meshes of their own, and each method has one cutoff for them and the slab. Atoms count as bonded within 1.22 times the sum of their covalent radii plus 0.1 Å, and hollows of different stacking aren't told apart. Wavenumbers are with the slab held still, so by the reduced mass the stretch of a bond to one of its atoms is too low, by up to about half where that atom is much the lighter.", "search": "The learned potential PET-MAD relaxed 40 starts, which were made by docking it at random sites. It then tried 16 changes to the lowest. Another learned potential relaxed 96 more starts. DFT relaxed 2 of the proposed structures.", "known_errors": ["Against 9 binding energies of H, O and small molecules on Ru, Rh and Ir, derived from measurements, the mean absolute error was 0.33 eV (29% of the mean size) in rev-vdW-DF2, 0.49 (43%) in r²SCAN+rVV10, 0.33 (29%) in optB88-vdW and 0.29 (25%) in RPBE. In rev-vdW-DF2, all of them were too strong. RPBE's error is mostly that of NH₃ and two alkanes, which it binds too weakly or not at all. In rev-vdW-DF2, 7 differences between them of over 0.2 eV (0.61 on average) were 25% off, and 100% had the right sign. So rev-vdW-DF2 missed our pass mark (0.2 eV and 25%, with differences under 50% off and 85% right in sign). Trends between faces are barely tested. No measured case had a halogen, a precursor or a large ligand, or was on Mo or a compound.", "A random 75 early fragments were searched again, about three times as hard and from another seed. In rev-vdW-DF2 that found a state over 0.1 eV lower (3% of a mean formation energy) in 6 of them, by at most 0.8 eV. The larger ones among them had had about 50 to 65 starts on PET-MAD, where later ones have 112."], "adsorption_energy_eV": {"reaction": "C2H2(g) → C2H2*", "rev-vdW-DF2": -4.13, "r²SCAN+rVV10": -4.46, "optB88-vdW": -3.98, "RPBE": -3.41, "range": "1.05 eV, 26% of their mean size (0.48 eV without RPBE)", "signs": "agree"}, "formation_energy_eV": {"reaction": "2 CH4(g) → C2H2* + 3 H2(g)", "rev-vdW-DF2": 0.37, "r²SCAN+rVV10": 0.44, "optB88-vdW": 0.45, "RPBE": 1.12, "range": "0.75 eV, 126% of their mean size (0.08 eV without RPBE)", "signs": "agree"}, "desorption": {"about": "Whole, by detailed balance with an ideal gas, assuming that every collision sticks with no barrier, on 15 sites a nm². It may react sooner. The adsorbate's atoms vibrate harmonically on a rigid slab, with imaginary modes and those under 50 cm⁻¹ raised to that, which understates the entropy of what is loosely bound.", "°C": [200, 300, 400], "rev-vdW-DF2_zero_point_change_on_adsorbing_eV": 0.06, "free_energy_of_adsorption_at_10_Pa_eV": {"rev-vdW-DF2": [-2.88, -2.63, -2.37], "r²SCAN+rVV10": [-3.22, -2.96, -2.7], "optB88-vdW": [-2.73, -2.47, -2.21], "RPBE": [-2.17, -1.91, -1.65]}, "log10_rate_constant_per_s": {"rev-vdW-DF2": [-26.5, -18.9, -13.6], "r²SCAN+rVV10": [-30.1, -21.9, -16.1], "optB88-vdW": [-24.9, -17.6, -12.5], "RPBE": [-18.9, -12.6, -8.2], "range": [11.2, 9.3, 7.9], "range_without_RPBE": [5.2, 4.3, 3.6]}}, "in_rev-vdW-DF2": {"bonded": "C to 3 Mo (×2)", "bonds_to_the_slab_Å": {"C1–Mo(s)": [2.16, 2.29, 2.29], "C3–Mo(s)": [2.16, 2.29, 2.29]}, "own_bonds_Å": {"C1–H2": 1.1, "C1–C3": 1.43, "C3–H4": 1.1}, "bader_charge_e": -1.15, "bader_charges_e": {"C1": -0.63, "H2": 0.06, "C3": -0.63, "H4": 0.06}, "work_function_eV": {"clean": 4.84, "with_it": 4.57}, "d_band_centre_of_the_bonded_atoms_when_clean_eV": -0.21, "largest_move_of_a_slab_atom_Å": 0.07, "wavenumbers_cm-1": "315 322 343 433 458 707 830 895 1119 1144 2930 2944", "poses_and_their_eV_above_it_on_the_structures_mesh": [["C to 3 Mo (×2)", 0.0], ["C to 3 Mo (×2)", 0.39]], "structure_Å": "C1 0.00 0.00 1.55; H2 -0.43 0.30 2.53; C3 1.17 -0.82 1.55; H4 1.59 -1.13 2.53; Mo(s) 1.50 0.89 0.07; Mo(s) -0.34 -1.71 0.07; Mo(s) -1.27 0.90 0.05; Mo(s) 2.43 -1.72 0.05"}, "run_times": ["a search for a fragment's poses with the learned potential PET-MAD (68 atoms): 90 s on 16 vCPUs (AMD EPYC).", "relaxations with a learned potential, and not DFT (68 atoms): 11 s on one shared H100.", "rev-vdW-DF2 relaxation of a slab, 3 runs (64 to 68 atoms): 29 to 51 s each on 16 vCPUs (AMD EPYC).", "rev-vdW-DF2 single point on a slab, with a search for lower electronic states, 3 runs (64 to 68 atoms): 19 to 296 s each on 16 vCPUs (AMD EPYC).", "r²SCAN+rVV10 single point on a slab, with a search for lower electronic states, 2 runs (64 to 68 atoms): 118 to 123 s each on 16 vCPUs (AMD EPYC).", "optB88-vdW single point on a slab, with a search for lower electronic states, 2 runs (64 to 68 atoms): 37 to 40 s each on 16 vCPUs (AMD EPYC).", "RPBE single point on a slab, with a search for lower electronic states, 2 runs (64 to 68 atoms): 32 to 33 s each on 16 vCPUs (AMD EPYC).", "rev-vdW-DF2 force constants of an adsorbate by finite differences in the DFT code (68 atoms): 365 s on 16 vCPUs (AMD EPYC)."]}